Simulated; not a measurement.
{"subject": "A step of wet etching: the Si–H bond of Si(SiH₃)(OH)₂–H, attacked in water by NH₂O⁻, with 3 further water molecules", "context": "The cluster is a free molecule that stands for one site of silicon, with no lattice to hold it. The etchant is met in alkalis with hydroxylamine. Clusters and etchants are crossed systematically, so this needn't be a workable etch, and one step's rate isn't a film's etch rate.", "cluster_smiles": "O[Si:1](O)([SiH3])[H:2]", "etchant_smiles": "[O-:3]N", "numbered_atoms": "1 is the centre, 2 leaves it, and 3 or an atom like it attacks. Protons on N, O, S and halogens are free to move, so the names are of the starting forms.", "total_charge": -1, "method": {"search": "A learned potential (OrbMol-v2), with a correction for the solvent that we fitted to DFT, searched at random for the complexes, intermediates and saddles, with protons passing directly or by way of the other molecules. It kept only paths on which the named etchant breaks the named bond, though a water may bind the centre too, and which leave the cluster's other bonds whole. So an attack by another of the molecules, on another bond or on a capping group may be faster. Most of that search ran on a quicker network that we taught to copy the potential, which then refined the lowest. All structures are closed shells, so no path by way of radicals, or of the solid's own electrons and holes, was searched.", "structures_and_vibrations": "B3LYP-D4 in PySCF, in a C-PCM continuum of water with SMD's radii (but at least 2 Å for metals), then converged the lowest candidates, followed each saddle downhill to both its ends by relaxations in short steps, and gave the vibrations, by differences of its forces. Its basis is def2-SVP on H to F, and def2-TZVP on heavier atoms without the main groups' f functions, with diffuse functions on N, chalcogens and halogens. Every structure, vibration and energy here is from DFT or beyond. ", "energies": "Final energies are single points by PySCF, in the def2-TZVPD basis with density fitting, in SMD's continuum of water at 25 °C, with SMD18's radii for Br and I and at least 2 Å for each metal. Elements past Kr have def2's scalar-relativistic core potentials, and there is no other relativity, no spin–orbit coupling and no counterpoise correction. The second continuum is C-PCM, with 1.2 times the van der Waals radii (1.32 Å for H, and at least 2.4 Å for metals) and no surface tensions. The values in a vacuum are on the same structures. There most ions with two or more negative charges don't bind their last electrons, which only the basis holds in. CCSD(T) is a composite estimate of its basis limit in a vacuum, with ωB97M-V's solvation energy added: Hartree–Fock in quadruple zeta, MP2's correlation extrapolated from triple and quadruple zeta (both by PySCF), and Psi4's DLPNO-CCSD(T) less its local MP2 in triple zeta, with its normal cut-offs, but for a tight one on pairs and looser ones on triples. The bases are jun-cc-pV(n+d)Z for H, B to F and Al to Cl, cc-pwCVnZ for the d block, and aug-cc-pwCVnZ less its highest diffuse shell for the heavier p block, with core potentials from Cu on. The d block's outer cores and the heavier p block's d shells are correlated, and other cores are frozen. On 14 small reactions of ours, the local approximation was 0.014 eV (0.6% of their mean size) from canonical CCSD(T) on average, and at most 0.04 eV (3%), and bound every complex a little too weakly.", "charges_and_bond_orders": "Charges, Wiberg's bond orders (both in intrinsic atomic orbitals) and frontier levels are ωB97M-V's in SMD. Atoms are numbered by their lines in that point's own structure, and angles are in degrees.", "free_energies": "A free energy adds to each method's energy the zero-point and thermal terms of a rigid rotor and harmonic oscillator, with Grimme's free-rotor entropy for soft modes, at 1 mol/L. Each state is the lowest arrangement that was found for it, with no symmetry number or entropy of conformers, so values are for one bond. Changes of conformer and of hydrogen bonds, the moves of protons away from an intermediate's centre or within the reactants' and products' complexes, and a metal's uptake of water are all taken to be fast.", "barriers_and_rates": "The barrier is the largest rise in free energy along the path, from the separate reactants, their complex, or any intermediate that is reached before that rise's top. B3LYP-D4, with estimated thermal terms, judges which minima off the path are so reached. But where such a minimum seemed deep enough to raise the barrier, and its way in lay within about 30 kJ/mol of that top, ωB97M-V at 25 °C settles it for all methods. Every method's barrier is along the path that is lowest by ωB97M-V, which needn't be its own lowest. Rates are Eyring's, with no tunnelling or recrossing. The continuum is that of pure water at 25 °C at every temperature, which is a rough stand-in for a hot or concentrated bath, and its own entropy is counted in the energy. Bringing molecules together costs a gas's entropy here, so a barrier from the separate reactants probably grows too fast with temperature, by roughly 15 kJ/mol in 100 K, and these rates give no reliable activation energy."}, "known_errors": "These calculations missed their check against measurements, in every method. On 31 measured rates of molecules in water, ωB97M-V's barriers are 13 kJ/mol (17%) off on average, which is over a hundredfold in rate. It orders 49 of 53 clearly different pairs of molecules' rates rightly, but its differences are about as far off as the measured ones are large. Against 19 etch rates of Si, Ge and their compounds, each taken as one site's barrier, it's 27 kJ/mol (30%) off, and orders only 16 of 21 clear pairs rightly, so it doesn't predict selectivities. Its 22 activation energies are 30 kJ/mol (51%) too low on average. No molecule tested an oxidation, fluoride's attack on Si, or any bond of Si or Ge but Si–O, and nothing tested HfO₂, ZrO₂, a low-k film or any III–V compound but AlN. For Si–Si and Si–H bonds, ωB97M-V's barriers are 4 kJ/mol (5%) off on average against five etch rates of silicon, in baths with no oxidant. In our own tests, three new searches in place of the one, with an earlier and less thorough way of following them up, moved 102 barriers by 4 kJ/mol (6%) on average, 13 of them by over 10, and by at most 26. Converging and vibrating the structures again in a triple-zeta basis on every atom moved 21 smaller cases' barriers by 1.2 kJ/mol (1.4%) on average, and by at most 4. The forces leave out the grid's response. Adding it, on a finer grid, moved 34 structures' free energies by 0.3 kJ/mol on average (0.4% of a typical barrier), and by at most 3.", "separate_reactants": {"about": "The zero of every level is the cluster alone at 1 mol/L, and the etchant together with its waters at 1 mol/L, each in the continuum. The etchant's waters are arranged as in a further search, for forms with fewer hydrogen bonds, whose softer vibrations lower the free energy. ", "cluster": {"centre": "Si2", "centre's_charge": 1.24, "centre's_neighbours": [{"atoms": "Si2–H6", "group": "H, which leaves", "length_ang": 1.486, "bond_order": 0.87, "charge": -0.21}, {"atoms": "Si2–O1", "group": "OH", "length_ang": 1.658, "bond_order": 0.75, "charge": -0.92, "hydrogen_bonds_accepted": 0, "angle_from_the_leaving_atom": 109}, {"atoms": "Si2–O3", "group": "OH", "length_ang": 1.658, "bond_order": 0.75, "charge": -0.92, "hydrogen_bonds_accepted": 0, "angle_from_the_leaving_atom": 109}, {"atoms": "Si2–Si4", "group": "SiH₃", "length_ang": 2.342, "bond_order": 0.96, "charge": 0.35, "angle_from_the_leaving_atom": 115}], "highest_filled_eV": -10.141, "lowest_empty_eV": 0.832}, "etchant_with_its_waters": {"molecules": "H₂NO⁻ + 3 H₂O", "highest_filled_eV": -8.154, "imaginary_modes_counted_as_real_per_cm": ["20i"]}}, "mechanism": "associative: the centre takes a new group, and the bond breaks afterwards", "lowest_path_found": [{"point": "the reactants' complex", "molecules": "Si₂H₅O₂⁻ + H₃NO + 3 H₂O", "free_energy_at_25_C_kJ_per_mol": {"ωB97M-V": -18.4, "PBE0-D3(BJ)": -24.1, "r²SCAN-D4": -25.1, "LC-ωPBE-D3(BJ)": -16.2, "CCSD(T)": -18.6, "ωB97M-V in C-PCM": -23.5}, "energy_without_thermal_terms_by_ωB97M-V_kJ_per_mol": -91.4, "centre": "Si2", "centre's_charge": 1.23, "centre's_neighbours": [{"atoms": "Si2–H5", "group": "H, which leaves", "length_ang": 1.496, "bond_order": 0.85, "charge": -0.22}, {"atoms": "Si2–O1", "group": "O", "length_ang": 1.611, "bond_order": 0.9, "charge": -1.03, "hydrogen_bonds_accepted": 3, "angle_from_the_leaving_atom": 113}, {"atoms": "Si2–O3", "group": "OH", "length_ang": 1.668, "bond_order": 0.73, "charge": -0.96, "hydrogen_bonds_accepted": 0, "angle_from_the_leaving_atom": 105}, {"atoms": "Si2–Si4", "group": "SiH₃", "length_ang": 2.365, "bond_order": 0.89, "charge": 0.25, "angle_from_the_leaving_atom": 109}], "imaginary_modes_counted_as_real_per_cm": ["45i"]}, {"point": "saddle 1", "what": "Between the two ends of its descents, Si2–O6 forms and H11 moves from N7 to O1.", "unstable_mode_per_cm": "284i", "that_mode_mostly_changes": ["N7–H11", "O1–H11"], "free_energy_at_25_C_kJ_per_mol": {"ωB97M-V": 15.3, "PBE0-D3(BJ)": 9.5, "r²SCAN-D4": 3.2, "LC-ωPBE-D3(BJ)": 15.5, "CCSD(T)": 20.5, "ωB97M-V in C-PCM": 16.4}, "energy_without_thermal_terms_by_ωB97M-V_kJ_per_mol": -51.4, "centre": "Si2", "centre's_charge": 1.22, "centre's_neighbours": [{"atoms": "Si2–H5", "group": "H, which leaves", "length_ang": 1.485, "bond_order": 0.86, "charge": -0.21}, {"atoms": "Si2–O1", "group": "OH", "length_ang": 1.642, "bond_order": 0.79, "charge": -0.97, "hydrogen_bonds_accepted": 1, "angle_from_the_leaving_atom": 112}, {"atoms": "Si2–O3", "group": "OH", "length_ang": 1.677, "bond_order": 0.72, "charge": -0.92, "hydrogen_bonds_accepted": 0, "angle_from_the_leaving_atom": 101}, {"atoms": "Si2–Si4", "group": "SiH₃", "length_ang": 2.349, "bond_order": 0.92, "charge": 0.3, "angle_from_the_leaving_atom": 112}, {"atoms": "Si2–O6", "group": "O(N)", "length_ang": 2.957, "bond_order": 0.06, "charge": -0.66, "hydrogen_bonds_accepted": 2, "angle_from_the_leaving_atom": 82}], "other_changing_bonds": [{"atoms": "O1–H11", "length_ang": 1.116, "bond_order": 0.52}, {"atoms": "N7–H11", "length_ang": 1.408, "bond_order": 0.33}]}, {"point": "intermediate 1", "what": "an adduct", "molecules": "Si₂H₈NO₃⁻ + 3 H₂O", "free_energy_at_25_C_kJ_per_mol": {"ωB97M-V": -5.8, "PBE0-D3(BJ)": -1.0, "r²SCAN-D4": -5.2, "LC-ωPBE-D3(BJ)": 3.3, "CCSD(T)": -2.3, "ωB97M-V in C-PCM": -7.8}, "energy_without_thermal_terms_by_ωB97M-V_kJ_per_mol": -88.1, "centre": "Si2", "centre's_charge": 1.24, "centre's_neighbours": [{"atoms": "Si2–H5", "group": "H, which leaves", "length_ang": 1.498, "bond_order": 0.83, "charge": -0.25}, {"atoms": "Si2–O1", "group": "OH", "length_ang": 1.776, "bond_order": 0.57, "charge": -0.96, "hydrogen_bonds_accepted": 0, "angle_from_the_leaving_atom": 89}, {"atoms": "Si2–O3", "group": "OH", "length_ang": 1.713, "bond_order": 0.65, "charge": -0.89, "hydrogen_bonds_accepted": 1, "angle_from_the_leaving_atom": 115}, {"atoms": "Si2–Si4", "group": "SiH₃", "length_ang": 2.373, "bond_order": 0.86, "charge": 0.25, "angle_from_the_leaving_atom": 126}, {"atoms": "Si2–O6", "group": "O(N)", "length_ang": 1.836, "bond_order": 0.49, "charge": -0.64, "hydrogen_bonds_accepted": 1, "angle_from_the_leaving_atom": 89}]}, {"point": "saddle 2", "what": "Between the two ends of its descents, Si2–H5 breaks.", "unstable_mode_per_cm": "164i", "that_mode_mostly_changes": ["Si2–H5"], "free_energy_at_25_C_kJ_per_mol": {"ωB97M-V": 46.9, "PBE0-D3(BJ)": 43.3, "r²SCAN-D4": 37.9, "LC-ωPBE-D3(BJ)": 55.1, "CCSD(T)": 57.8, "ωB97M-V in C-PCM": 39.3}, "energy_without_thermal_terms_by_ωB97M-V_kJ_per_mol": -20.7, "centre": "Si2", "centre's_charge": 1.47, "centre's_neighbours": [{"atoms": "Si2–H5", "group": "H, which leaves", "length_ang": 2.651, "bond_order": 0.1, "charge": -0.53}, {"atoms": "Si2–O1", "group": "OH", "length_ang": 1.65, "bond_order": 0.74, "charge": -0.91, "hydrogen_bonds_accepted": 1, "angle_from_the_leaving_atom": 84}, {"atoms": "Si2–O3", "group": "OH", "length_ang": 1.66, "bond_order": 0.73, "charge": -0.92, "hydrogen_bonds_accepted": 0, "angle_from_the_leaving_atom": 170}, {"atoms": "Si2–Si4", "group": "SiH₃", "length_ang": 2.327, "bond_order": 0.91, "charge": 0.31, "angle_from_the_leaving_atom": 66}, {"atoms": "Si2–O6", "group": "O(N)", "length_ang": 1.677, "bond_order": 0.69, "charge": -0.66, "hydrogen_bonds_accepted": 0, "angle_from_the_leaving_atom": 80}]}, {"point": "intermediate 2", "what": "an intermediate with the bond broken and a new group on the centre", "molecules": "Si₂H₇NO₃ + H⁻ + 3 H₂O", "free_energy_at_25_C_kJ_per_mol": {"ωB97M-V": 13.1, "PBE0-D3(BJ)": 9.6, "r²SCAN-D4": 0.2, "LC-ωPBE-D3(BJ)": 20.5, "CCSD(T)": 22.5, "ωB97M-V in C-PCM": 8.0}, "energy_without_thermal_terms_by_ωB97M-V_kJ_per_mol": -48.3, "centre": "Si2", "centre's_charge": 1.5, "centre's_neighbours": [{"atoms": "Si2–H5", "group": "H, which leaves", "length_ang": 3.497, "bond_order": 0, "charge": -0.53}, {"atoms": "Si2–O1", "group": "OH", "length_ang": 1.651, "bond_order": 0.73, "charge": -0.91, "hydrogen_bonds_accepted": 1, "angle_from_the_leaving_atom": 78}, {"atoms": "Si2–O3", "group": "OH", "length_ang": 1.624, "bond_order": 0.84, "charge": -0.96, "hydrogen_bonds_accepted": 0, "angle_from_the_leaving_atom": 35}, {"atoms": "Si2–Si4", "group": "SiH₃", "length_ang": 2.341, "bond_order": 0.91, "charge": 0.32, "angle_from_the_leaving_atom": 138}, {"atoms": "Si2–O6", "group": "O(N)", "length_ang": 1.677, "bond_order": 0.68, "charge": -0.66, "hydrogen_bonds_accepted": 0, "angle_from_the_leaving_atom": 114}]}, {"point": "saddle 3", "what": "Between the two ends of its descents, H11 moves from O1 to H5.", "unstable_mode_per_cm": "948i", "that_mode_mostly_changes": ["H5–H11", "O1–H11"], "free_energy_at_25_C_kJ_per_mol": {"ωB97M-V": 19.7, "PBE0-D3(BJ)": 12.9, "r²SCAN-D4": 3.5, "LC-ωPBE-D3(BJ)": 28.2, "CCSD(T)": 28.8, "ωB97M-V in C-PCM": 12.2}, "energy_without_thermal_terms_by_ωB97M-V_kJ_per_mol": -38.6, "centre": "Si2", "centre's_charge": 1.48, "centre's_neighbours": [{"atoms": "Si2–H5", "group": "H, which leaves", "length_ang": 3.486, "bond_order": 0, "charge": -0.43}, {"atoms": "Si2–O1", "group": "OH", "length_ang": 1.614, "bond_order": 0.87, "charge": -1.0, "hydrogen_bonds_accepted": 0, "angle_from_the_leaving_atom": 30}, {"atoms": "Si2–O3", "group": "OH", "length_ang": 1.653, "bond_order": 0.75, "charge": -0.94, "hydrogen_bonds_accepted": 0, "angle_from_the_leaving_atom": 106}, {"atoms": "Si2–Si4", "group": "SiH₃", "length_ang": 2.341, "bond_order": 0.92, "charge": 0.32, "angle_from_the_leaving_atom": 138}, {"atoms": "Si2–O6", "group": "O(N)", "length_ang": 1.688, "bond_order": 0.67, "charge": -0.67, "hydrogen_bonds_accepted": 0, "angle_from_the_leaving_atom": 88}], "other_changing_bonds": [{"atoms": "O1–H11", "length_ang": 1.148, "bond_order": 0.48}, {"atoms": "H5–H11", "length_ang": 1.103, "bond_order": 0.39}]}, {"point": "the products' complex", "molecules": "Si₂H₆NO₃⁻ + H₂ + 3 H₂O", "free_energy_at_25_C_kJ_per_mol": {"ωB97M-V": -92.4, "PBE0-D3(BJ)": -82.4, "r²SCAN-D4": -97.1, "LC-ωPBE-D3(BJ)": -84.9, "CCSD(T)": -91.6, "ωB97M-V in C-PCM": -94.0}, "energy_without_thermal_terms_by_ωB97M-V_kJ_per_mol": -140.2, "centre": "Si2", "centre's_charge": 1.52, "centre's_neighbours": [{"atoms": "Si2–H5", "group": "H₂, which leaves", "length_ang": 3.723, "bond_order": 0, "charge": 0.0}, {"atoms": "Si2–O1", "group": "O", "length_ang": 1.583, "bond_order": 1.0, "charge": -1.08, "hydrogen_bonds_accepted": 2}, {"atoms": "Si2–O3", "group": "OH", "length_ang": 1.666, "bond_order": 0.7, "charge": -0.92, "hydrogen_bonds_accepted": 0}, {"atoms": "Si2–Si4", "group": "SiH₃", "length_ang": 2.363, "bond_order": 0.86, "charge": 0.22}, {"atoms": "Si2–O6", "group": "O(N)", "length_ang": 1.7, "bond_order": 0.62, "charge": -0.67, "hydrogen_bonds_accepted": 0}]}], "barrier": {"at_25_C_kJ_per_mol": {"ωB97M-V": 65.3, "PBE0-D3(BJ)": 67.5, "r²SCAN-D4": 63.0, "LC-ωPBE-D3(BJ)": 71.3, "CCSD(T)": 76.4, "ωB97M-V in C-PCM": 62.7}, "range_over_the_methods_kJ_per_mol": 13.7, "that_range_as_percent_of_ωB97M-V's_barrier": 21, "by_ωB97M-V_it_runs": "from the reactants' complex to saddle 2", "its_parts_by_ωB97M-V_kJ_per_mol": {"energy_in_a_vacuum": 65.0, "the_continuum": 5.6, "zero_point_energy": -11.8, "thermal_enthalpy": -3.8, "minus_T_times_entropy": 10.3}, "the_same_rise_by_the_structures'_B3LYP-D4_kJ_per_mol": 82.7}, "rates": [{"celsius": 25, "barrier_by_ωB97M-V_kJ_per_mol": 65.3, "log10_of_the_rate_per_second_with_1_mol_per_L_of_etchant": {"ωB97M-V": 1.4, "PBE0-D3(BJ)": 1.0, "r²SCAN-D4": 1.8, "LC-ωPBE-D3(BJ)": 0.3, "CCSD(T)": -0.6, "ωB97M-V in C-PCM": 1.8}, "log10_of_the_dilute_rate_constant_from_the_separate_reactants_by_ωB97M-V_L_per_mol_s": 4.6}, {"celsius": 80, "barrier_by_ωB97M-V_kJ_per_mol": 66.6, "log10_of_the_rate_per_second_with_1_mol_per_L_of_etchant": {"ωB97M-V": 3.0, "PBE0-D3(BJ)": 2.7, "r²SCAN-D4": 3.4, "LC-ωPBE-D3(BJ)": 2.1, "CCSD(T)": 1.4, "ωB97M-V in C-PCM": 3.4}}], "net_reaction": {"about": "That bond's reaction with the neutral reagent, between separate molecules in the continuum with no explicit water, each at 1 mol/L but for water, which is pure. Against eight measured equilibria, ωB97M-V's net reactions are 28 kJ/mol (109%) too favourable for the four in which HF replaces a borate's OH, and 6 (47%) off on average for the rest.", "smiles": "NO + O[SiH](O)[SiH3] >> NO[Si](O)(O)[SiH3] + [H][H]", "free_energy_at_25_C_kJ_per_mol": {"ωB97M-V": -79.6, "PBE0-D3(BJ)": -70.9, "r²SCAN-D4": -86.1, "LC-ωPBE-D3(BJ)": -73.9, "CCSD(T)": -79.4, "ωB97M-V in C-PCM": -84.3}, "energy_without_thermal_terms_by_ωB97M-V_kJ_per_mol": -79.9}, "other_saddles_or_held_points": {"about": "These are the structures' own B3LYP-D4 energies, with no thermal terms, above the reactants' complex. None is on the paths above.", "list": [{"between": ["the reactants' complex", "the products' complex"], "is_a_saddle": true, "energy_kJ_per_mol": 99.9, "changing_bonds_ang": ["Si–H 1.99", "H–H 1.18", "N–H 1.16"]}]}, "starts_in_the_search": 8351, "series": ["Si–H, with OH or SiH₃ on the centre, in which what changes is the number of SiH₃ groups on the centre", "Si(SiH₃)–H, with H or OH on the centre, in which what changes is the number of OH groups on the centre", "Si(SiH₃)(OH)₂–H with each etchant"], "structures_ang": {"the separate cluster": ["O -0.580 -1.739 -0.447", "Si -0.658 -0.163 0.062", "O -0.784 -0.036 1.710", "Si 1.394 0.815 -0.506", "H -1.400 -2.255 -0.507", "H -1.851 0.473 -0.554", "H -1.647 -0.178 2.130", "H 1.439 2.221 -0.027", "H 2.509 0.057 0.121", "H 1.578 0.806 -1.981"], "the reactants' complex": ["O -0.455 0.228 -0.883", "Si 1.024 0.857 -0.998", "O 1.178 2.220 -0.049", "Si 2.636 -0.717 -0.279", "H 1.360 1.318 -2.380", "O -1.508 0.782 1.453", "N -0.614 1.754 1.996", "O -0.983 -1.911 2.171", "O -0.864 -2.368 -0.594", "O -2.327 0.839 -2.660", "H -0.673 -1.394 -0.757", "H -1.177 -0.955 2.072", "H 2.406 -1.098 1.145", "H 2.598 -1.979 -1.075", "H 4.030 -0.193 -0.368", "H -1.198 2.545 2.284", "H 0.607 2.158 0.774", "H -0.897 -2.207 1.237", "H -1.144 0.578 0.530", "H -0.115 -2.845 -0.981", "H -0.239 1.348 2.860", "H -2.042 0.432 -3.491", "H -1.604 0.609 -2.005"], "saddle 1": ["O -1.688 -0.422 0.161", "Si -0.673 -1.475 -0.585", "O -1.568 -2.776 -1.148", "Si 0.498 -0.452 -2.345", "H 0.234 -2.150 0.379", "O 0.894 0.900 0.221", "N -0.303 1.650 0.321", "O 1.067 -0.114 2.668", "O 2.774 2.393 -0.729", "O -1.735 -0.799 2.871", "H -1.228 0.591 0.255", "H -2.181 -2.610 -1.881", "H 1.971 -0.532 -2.160", "H 0.101 0.965 -2.561", "H 0.217 -1.148 -3.643", "H -0.289 2.208 1.183", "H -0.348 2.318 -0.458", "H 0.146 -0.396 2.839", "H 1.038 0.238 1.726", "H 2.032 1.792 -0.368", "H 2.749 2.272 -1.689", "H -1.808 -0.717 1.887", "H -1.901 -1.736 3.056"], "intermediate 1": ["O -2.490 1.143 2.049", "Si -1.025 0.521 1.260", "O -1.836 -0.691 0.361", "Si -0.564 2.608 0.229", "H -0.527 0.083 2.604", "O 0.564 -0.040 0.532", "N 0.999 -1.355 0.881", "O 1.404 -0.017 -2.034", "O -1.197 -1.125 -2.310", "O 3.001 -2.098 -0.856", "H -3.102 1.622 1.470", "H -2.779 -0.752 0.573", "H -1.824 3.319 -0.152", "H 0.127 3.521 1.190", "H 0.288 2.587 -0.994", "H 1.168 -1.355 1.895", "H 0.202 -1.986 0.732", "H 2.065 -0.729 -1.922", "H 1.080 0.111 -1.103", "H -1.452 -0.983 -1.370", "H -0.277 -0.785 -2.350", "H 2.329 -1.848 -0.150", "H 3.846 -1.751 -0.535"], "saddle 2": ["O 0.112 -1.277 -0.600", "Si 0.679 0.181 -1.122", "O 2.158 -0.143 -1.803", "Si -0.561 1.210 -2.799", "H -1.691 1.065 -0.328", "O 1.137 1.157 0.163", "N 0.301 1.406 1.306", "O 0.969 -0.438 3.218", "O -2.381 -1.093 0.349", "O 1.685 -2.454 1.430", "H -0.821 -1.327 -0.250", "H 2.837 -0.546 -1.239", "H -0.837 2.631 -2.470", "H 0.175 1.220 -4.106", "H -1.836 0.490 -3.043", "H -0.670 1.406 0.920", "H 0.512 2.378 1.552", "H 0.675 0.254 2.547", "H 0.164 -0.676 3.701", "H -2.185 -0.107 0.071", "H -3.048 -1.402 -0.283", "H 1.160 -2.145 0.663", "H 1.468 -1.789 2.124"], "intermediate 2": ["O 0.401 0.057 -1.156", "Si -0.989 0.534 -0.404", "O -1.691 -0.717 0.356", "Si -2.470 1.586 -1.881", "H -0.504 -2.651 0.954", "O -0.586 1.786 0.636", "N 0.309 1.464 1.722", "O 1.274 -1.197 2.207", "O 0.789 -2.582 -1.158", "O 2.886 1.075 -0.444", "H 0.587 -0.925 -1.222", "H -1.156 -1.589 0.633", "H -3.689 2.062 -1.174", "H -1.829 2.754 -2.544", "H -2.889 0.626 -2.937", "H -0.168 1.818 2.556", "H 1.118 2.077 1.580", "H 0.623 -1.795 1.761", "H 0.928 -0.290 2.020", "H 0.295 -2.710 -0.285", "H 1.711 -2.806 -0.957", "H 3.055 0.685 0.427", "H 1.996 0.736 -0.690"], "saddle 3": ["O -0.958 -0.770 1.038", "Si 0.177 0.305 1.442", "O -0.310 1.871 1.234", "Si 0.841 0.045 3.672", "H -1.485 -1.531 -1.011", "O 1.604 0.060 0.575", "N 1.589 0.380 -0.835", "O 0.730 -2.303 -1.972", "O -0.430 2.225 -1.471", "O -2.474 0.477 -2.168", "H -1.207 -1.135 -0.021", "H -0.484 2.145 0.297", "H -0.325 0.217 4.581", "H 1.397 -1.316 3.901", "H 1.877 1.039 4.064", "H 2.539 0.714 -1.021", "H 1.496 -0.527 -1.313", "H -0.150 -2.036 -1.591", "H 1.031 -3.025 -1.399", "H 0.330 1.588 -1.382", "H -1.179 1.662 -1.778", "H -2.507 0.256 -3.111", "H -2.101 -0.340 -1.731"], "the products' complex": ["O -0.243 -1.405 -0.011", "Si 0.307 -0.473 1.144", "O 0.369 -1.300 2.589", "Si -0.891 1.545 1.419", "H -3.155 -0.896 2.447", "O 1.941 -0.043 0.955", "N 2.215 0.721 -0.233", "O 1.425 -2.167 -1.947", "O 0.261 1.561 -2.157", "O -1.737 -0.417 -1.926", "H 0.817 -1.877 -1.207", "H 0.656 -0.808 3.374", "H -2.086 1.626 0.537", "H -1.373 1.696 2.822", "H -0.044 2.736 1.129", "H 2.749 1.531 0.094", "H 2.875 0.148 -0.768", "H -3.129 -1.053 1.703", "H 1.485 -1.392 -2.525", "H 0.897 1.254 -1.465", "H -0.460 0.893 -2.142", "H -1.678 -1.054 -2.653", "H -1.201 -0.827 -1.177"]}, "run_times": ["search by a learned potential (OrbMol-v2) plus a model of solvation, 3 runs (13 to 23 atoms): 45 to 1,296 s each on 16 vCPUs (AMD EPYC).", "convergence of saddles, with the descents to their ends, by B3LYP-D4 in C-PCM water, in PySCF, 6 runs (23 atoms): 382 to 2,060 s each on 8 vCPUs (AMD EPYC, Intel Xeon).", "relaxation of the lowest candidates by B3LYP-D4 in C-PCM water, in PySCF, 4 runs (23 atoms): 317 to 336 s each on 8 vCPUs (AMD EPYC).", "vibrations by B3LYP-D4 in C-PCM water, in PySCF, 7 runs (23 atoms): 399 to 682 s each on 16 vCPUs (AMD EPYC, Intel Xeon).", "def2-TZVPD single points in PySCF, in four functionals in SMD water, and in ωB97M-V also in C-PCM and a vacuum, 13 runs (2 to 23 atoms): 5 to 893 s each on 4 vCPUs (AMD EPYC, Intel Xeon).", "search by a learned potential (OrbMol-v2) plus a model of solvation, 3 runs (2 to 10 atoms): 13 to 215 s each on 4 vCPUs (AMD EPYC).", "relaxation of the lowest candidates by B3LYP-D4 in C-PCM water, in PySCF, 5 runs (2 to 13 atoms): 12 to 177 s each on 4 vCPUs (AMD EPYC, Intel Xeon).", "vibrations by B3LYP-D4 in C-PCM water, in PySCF, 5 runs (2 to 13 atoms): 4 to 259 s each on 4 vCPUs (AMD EPYC)."]}